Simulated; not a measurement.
{"formula": "Cu2Ga2TeS3", "space_group": "C2", "property": "doping limits", "method": {"name": "r²SCAN supercells of the charged native defects, at one k-point, corrected for their size, and set against HSE06's band edges", "program": "VASP 6.6.1, with our DFT code for the band edges and the permittivity, and pydefect 0.10.1 for the correction", "known_error": "Where two crystals' limits differed by 0.75 eV or more, the one with the lower value had reached the higher measured carrier density in 26 of 26 p-type pairs, mostly against three oxides, and 36 of 47 n-type ones, and in wide gaps the limits can be too hopeful by 0.7 eV or more."}, "notes": ["The limits are from vacancies of Cu, Ga, Te and S; interstitial Cu, Ga, Te and S; the antisites S on Cu, S on Ga, Te on Cu, Te on Ga, Cu on S, Cu on Te, Ga on S, Ga on Te, Ga on Cu and Cu on Ga. Net charges are in brackets, with any spin. With its electrons paired, each is taken at its usual charges, or, if it has none, at growing charges of both signs, up to one that is too great for it, and beyond 4 only as far as its ions' full charges lead. Unpaired electrons are tried where one of those states has a level for them. A listed state needn't be the defect's stable one anywhere in the gap, and at a high charge may include carriers that the host traps beside it. The supercell has 48 atoms, and its images lie 10.3 Å apart. There, at one mean-value k-point, away from Γ, VASP relaxed 112 defect structures with PBEsol, and then, with r²SCAN, each defect's best at each charge that it held. A relaxation stops, often at its first step in the second functional, once it is predicted to gain under 4 meV more in the first or 8 meV in the second, and that gain is counted. One that runs out of steps may have up to 50 meV left. The size correction (after Kumagai and Oba) uses a static permittivity of 10.7 to 11.6 by axis.", "A limit is the Fermi level at which the first of these native defects costs nothing, and says nothing of whether a dopant dissolves or is shallow.", "The remaining notes are on the crystal's structure and ground state.", "r²SCAN puts Cu's and Ag's filled d levels too high, so such a compound's gap is typically 0.6 to 1.1 eV too narrow, and can close."], "caution": "Some of these results are doubtful; see the notes after them.", "structure": {"cell": {"a": 12.141, "b": 5.484, "c": 5.513, "beta": 116.31}, "sites": [["Cu", "4c", 0.1382, 0, 0.8629], ["Ga", "4c", 0.1301, 0.5417, 0.3961], ["Te", "2a", 0, 0.2593, 0], ["S", "2b", 0, 0.78, 0.5], ["S", "4c", 0.25, 0.2769, 0.746]], "relaxed_in": "r²SCAN", "starting_structure": "a calculated one from the Open Quantum Materials Database"}, "values": {"host_band_gap_eV": 1.77, "p_type_limit_above_valence_band_eV": -0.09, "n_type_limit_below_conduction_band_eV": 0.61, "growth_for_these_limits": "the best for each doping"}, "ground_state": {"method": "r²SCAN", "program": "our DFT code", "energy_above_hull_meV_per_atom": 42, "magnetic_order": "none"}, "notes_on_the_results": {"notes": ["Aligned by the mean electrostatic potential, HSE06's valence-band top lies 0.63 eV below r²SCAN's, and its conduction-band bottom 0.17 eV above r²SCAN's, whose gap is 0.98 eV with the supercell's settings. These values leave out spin–orbit coupling, which narrows the ground state's gap by 0.02 eV. The chemical potentials are bounded by the crystal's competing phases, calculated in our DFT code with r²SCAN at 0 K. Any lower form of its own formula is ignored. These energies put the crystal 42 meV per atom above its competing phases of other formulas, so it is taken as level with them, which narrows the chemical potentials' range or fixes them.", "p-type limit: −0.09 eV, counted from the valence-band top into the gap, and so inside the band. Only with the Fermi level there would Ga on Cu (2+) cost nothing. By HSE06's edges that is too near the edge to tell whether p-type doping is hindered. This is with chemical potentials, counted from the elements at 0 K, of −0.20 eV for Cu, −1.18 eV for Ga, 0.00 eV for Te and −0.73 eV for S, in equilibrium with elemental Te, solid CuGaS₂ from the Materials Project, solid CuGaTe₂ from the Materials Project and solid Cu₂GaTe₃ from Alexandria. The limit depends on how stable solid Cu₂GaTe₃ really is, for which only a predicted structure was used.", "In that growth, with the Fermi level at the valence-band top, the formation energies, in the order in which the donors would pin it, are 0.18 eV for Ga on Cu (2+), 1.54 eV for the S vacancy (2+), 1.56 eV for the Te vacancy (2+), 2.64 eV for interstitial Ga (3+), 2.85 eV for Ga on Te (3+), 0.96 eV for interstitial Cu (+), 2.98 eV for Te on Cu (3+), 2.25 eV for Te on Cu (2+, spin 1/2), 1.30 eV for Ga on Cu (+, spin 1/2), 2.68 eV for interstitial Ga (2+, spin 1/2), 1.39 eV for Te on Ga (+), 2.83 eV for Ga on Te (2+, spin 1/2), 1.99 eV for Ga on S (+), 2.05 eV for Cu on Te (+), 2.35 eV for Ga on Te (+), 2.55 eV for Te on Cu (+), 2.56 eV for the Te vacancy (+, spin 1/2), 2.90 eV for Cu on S (+), 3.11 eV for interstitial Ga (+) and 3.80 eV for S on Ga (+). Where a defect costs more at a greater charge, by these energies it never takes that charge with the Fermi level in the gap. Ga on Cu (2+) has 3 S at 2.33 Å and 1 Te at 2.55 Å, where Cu had 3 S at 2.31 Å and 1 Te at 2.56 Å.", "n-type limit: 0.61 eV, counted from the conduction-band bottom into the gap. With the Fermi level there, the Cu vacancy (−) and Cu on Ga (−, spin 1/2) cost nothing. This is with chemical potentials, counted from the elements at 0 K, of 0.00 eV for Cu, −0.96 eV for Ga, −0.21 eV for Te and −0.95 eV for S, in equilibrium with elemental Cu, solid CuGaS₂ from the Materials Project and solid CuGaTe₂ from the Materials Project.", "In that growth, with the Fermi level at the conduction-band bottom, the formation energies, in the order in which the acceptors would pin it, are −0.61 eV for the Cu vacancy (−), −0.61 eV for Cu on Ga (−, spin 1/2), −1.10 eV for Cu on Ga (2−), −0.34 eV for the Ga vacancy (3−), 0.46 eV for the S vacancy (2−), 0.54 eV for the Ga vacancy (2−, spin 1/2), 2.07 eV for Cu on Te (3−), 1.45 eV for the Te vacancy (2−), 1.02 eV for the S vacancy (−, spin 1/2), 3.14 eV for Ga on S (3−), 3.15 eV for Cu on S (3−), 3.16 eV for Ga on Te (3−), 1.12 eV for Cu on S (−), 2.36 eV for Cu on Te (2−, spin 1/2), 2.47 eV for Ga on S (2−, spin 1/2), 2.49 eV for Ga on Te (2−, spin 1/2), 2.52 eV for interstitial S (2−), 2.65 eV for Cu on S (2−, spin 1/2), 1.59 eV for the Te vacancy (−, spin 1/2), 1.80 eV for Cu on Te (−), 4.17 eV for interstitial Te (2−), 2.20 eV for Ga on S (−), 2.26 eV for Ga on Te (−), 2.57 eV for interstitial S (−, spin 1/2) and 4.05 eV for interstitial Te (−, spin 1/2). Where a defect costs more at a greater charge, by these energies it never takes that charge with the Fermi level in the gap. For a lower form of interstitial Te (2−) there is only a rough estimate from PBEsol, by which it would pin the Fermi level later. Around the Cu vacancy (−), its 3 nearest S (at first 2.31 Å away) move about 0.05 Å outwards, and its nearest Te (at first 2.56 Å away) moves about 0.2 Å inwards.", "S on Cu (3+), S on Cu (+), S on Cu (2+), S on Ga (3+), S on Ga (2+), Te on Ga (3+), Te on Ga (2+), Cu on S (3+), Cu on S (2+), Cu on Te (3+), Cu on Te (2+), Ga on S (3+), Ga on S (5+), Ga on S (2+), Ga on S (4+), Ga on Te (5+) and Ga on Te (4+) are left out, since each doesn't hold that charge here, and takes electrons from the valence band or from distant atoms. Cu on Te (4−) is left out, since it doesn't hold that charge here, and gives electrons to the conduction band or to distant atoms. Whether a defect holds a charge was tested only in PBEsol or r²SCAN, so a state that is left out might be held with the Fermi level between r²SCAN's band edge and HSE06's. The p-type limit lies beyond r²SCAN's own band edge, so such a state could pin the Fermi level sooner. A hole or an electron in a wide orbital that is made of a band's own states is taken to move with that band's edge from r²SCAN to HSE06. The formation energies above include that change, which is 1.26 eV for S on Ga (+), 1.26 eV for Te on Cu (3+), 0.63 eV for Te on Cu (2+, spin 1/2), 1.26 eV for Cu on S (+) and 0.63 eV for the Ga vacancy (2−, spin 1/2)."]}, "run_times": {"this_property": ["Our DFT code, r²SCAN single point (8 atoms, 60 k-points): 8 s on 4 vCPUs (AMD EPYC).", "Our DFT code, HSE06 single point with band energies (8 atoms, 5×5×5 k-mesh, bands at 3 k-points): 2.5 min on 16 vCPUs (AMD EPYC).", "Our DFT code, r²SCAN single point with band energies (8 atoms, 128 k-points, bands at 4 k-points): 13 s on 4 vCPUs (AMD EPYC).", "Our DFT code, r²SCAN DFPT Γ-point phonons, permittivity and Born charges with their ground state (8 atoms, 128 k-points, 432-point k-mesh for the density and further k-points of its own for the field's response): 2.4 min on 16 vCPUs (AMD EPYC).", "pydefect, finite-size charge corrections, 160 runs: 2 to 3 s each on 4 vCPUs (AMD EPYC), summing to 5.5 min.", "Its runs, timed or not, include those on the perfect crystal, and any on an element, but not those behind its hull of competing phases."]}}